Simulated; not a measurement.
{"formula": "Nb3Rh2Pt3", "space_group": "Pmmm", "property": "orbital make-up of the electronic states", "method": {"name": "r²SCAN, with Löwdin's projections of the states", "program": "our DFT code", "known_error": "In our tests on 61 crystals, our DFT code and VASP agreed within 0.05 eV on a centre and 1 point on a share nine times in ten, but another choice of orbitals often changes a share by 10 to 60% of itself, and typically moves a centre by 0.1 eV, or by 0.3 for an early metal's d and 0.7 for a metal's p."}, "notes": ["Our DFT code projects the states on free atoms' orbitals, made orthogonal by Löwdin's method, and our own script averages over energy, so counts and shares are approximate.", "A shell's centre is the mean energy of the middle 80% of its filled states, over all its element's atoms, and its marks are the means around their 10% and 90% points. Its count includes its share of the bonds, so a formally empty shell has one too.", "Energies are from the Fermi level, and states are counted down to −12 eV, or −17 for Nb 4d. A shell may have gaps between its marks, so its centre is a mean and needn't be a level. Weight in a distant band can pull a mark far out, and the centre too.", "Densities of states are of both spins, and are converged to about 5%, except beside narrow peaks and in dips. Those at the Fermi level are averaged over about 0.1 eV, so beside a steep edge they take in its tail.", "The rest of the states lies in shells that aren't named, such as most elements' outer s, or in no orbital, as between the atoms. Most metals' empty p shells aren't projected on, so their neighbours' counts and shares take in part of that weight.", "These states are calculated without spin–orbit coupling, which would split Pt 5d."], "values": {"filled_shells": {"Nb 4d": {"electrons_per_atom": 4.1, "centre_eV": -2.93, "lower_mark_eV": -5.9, "upper_mark_eV": -0.5}, "Rh 4d": {"electrons_per_atom": 8.2, "centre_eV": -3.05, "lower_mark_eV": -5.5, "upper_mark_eV": -1.2}, "Pt 5d": {"electrons_per_atom": 8.8, "centre_eV": -4.22, "lower_mark_eV": -6.0, "upper_mark_eV": -1.7}}, "states_at_the_fermi_level_per_eV_per_atom": 0.64, "mean_states_per_eV_per_atom_in_ranges_from_the_fermi_level": {"−1.5 to 0 eV": 0.74, "−0.3 to 0 eV": 0.58, "0 to 0.3 eV": 0.7, "0 to 1.5 eV": 0.9}, "shares_at_the_fermi_level_percent": {"Nb 4d": 46, "Rh 4d": 23, "Pt 5d": 21, "the rest": 10}, "states_at_the_fermi_level_per_eV_per_atom_of_its_element": {"Nb 4d": 0.79, "Rh 4d": 0.6, "Pt 5d": 0.36}}, "structure": {"cell": {"a": 3.912, "b": 3.961, "c": 8.035}, "sites": [["Nb", "1a", 0, 0, 0], ["Nb", "2s", 0.5, 0, 0.2514], ["Rh", "2r", 0, 0.5, 0.2519], ["Pt", "1c", 0, 0, 0.5], ["Pt", "1f", 0.5, 0.5, 0], ["Pt", "1h", 0.5, 0.5, 0.5]], "relaxed_in": "r²SCAN", "starting_structure": "a calculated one from the Alexandria database"}, "ground_state": {"method": "r²SCAN", "program": "our DFT code", "energy_above_hull_meV_per_atom": 60, "magnetic_order": "none"}, "notes_on_the_results": {"notes": ["Within 1.5 eV of the Fermi level the density of states, per eV and atom and averaged over about 0.1 eV, is highest (1.49) at +1.15 eV. Within 1.5 eV of the Fermi level it is lowest (0.52) at −0.35 eV."]}, "run_times": {"this_property": ["Our DFT code, r²SCAN single point with density of states (8 atoms, 405 k-points, 2,312-point k-mesh for the density of states): 26 s on 16 vCPUs (Intel Xeon)."]}}